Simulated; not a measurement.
{"formula": "La2Pd3PtGe4", "space_group": "P-4m2", "property": "orbital make-up of the electronic states", "method": {"name": "r²SCAN, with Löwdin's projections of the states", "program": "our DFT code", "known_error": "In our tests on 61 crystals, our DFT code and VASP agreed within 0.05 eV on a centre and 1 point on a share nine times in ten, but another choice of orbitals often changes a share by 10 to 60% of itself, and typically moves a centre by 0.1 eV, or by 0.3 for an early metal's d and 0.7 for a metal's p."}, "notes": ["Our DFT code projects the states on free atoms' orbitals, made orthogonal by Löwdin's method, and our own script averages over energy, so counts and shares are approximate.", "A shell's centre is the mean energy of the middle 80% of its filled states, over all its element's atoms, and its marks are the means around their 10% and 90% points. Its count includes its share of the bonds, so a formally empty shell has one too.", "Energies are from the Fermi level, and states are counted down to −12 eV, or −17 for La 5d, Ge 4s and Ge 4p. A shell may have gaps between its marks, so its centre is a mean and needn't be a level. Weight in a distant band can pull a mark far out, and the centre too.", "Densities of states are of both spins, and are converged to about 5%, except beside narrow peaks and in dips. Those at the Fermi level are averaged over about 0.1 eV, so beside a steep edge they take in its tail.", "The rest of the states lies in shells that aren't named, such as most elements' outer s, or in no orbital, as between the atoms. Most metals' empty p shells aren't projected on, so their neighbours' counts and shares take in part of that weight.", "The d shell of La is wide enough to take in part of the neighbours' states, so its weight in the filled states and at the Fermi level can be too high.", "The f shell of La is empty in the free atom, so its count is mixed in from other states, and its weight in the filled states and at the Fermi level depends much on the projection.", "These states are calculated without spin–orbit coupling, which would split Pt 5d."], "values": {"filled_shells": {"La 5d": {"electrons_per_atom": 2.1, "centre_eV": -2.59, "lower_mark_eV": -7.9, "upper_mark_eV": -0.3}, "La 4f": {"electrons_per_atom": 0.2, "centre_eV": -2.03, "lower_mark_eV": -5.4, "upper_mark_eV": -0.2}, "Pd 4d": {"electrons_per_atom": 9.2, "centre_eV": -3.7, "lower_mark_eV": -5.2, "upper_mark_eV": -2.0}, "Pt 5d": {"electrons_per_atom": 9.0, "centre_eV": -3.64, "lower_mark_eV": -5.3, "upper_mark_eV": -1.7}, "Ge 4s": {"electrons_per_atom": 1.4, "centre_eV": -8.87, "lower_mark_eV": -10.4, "upper_mark_eV": -2.8}, "Ge 4p": {"electrons_per_atom": 2.8, "centre_eV": -3.27, "lower_mark_eV": -5.8, "upper_mark_eV": -0.6}}, "states_at_the_fermi_level_per_eV_per_atom": 0.56, "mean_states_per_eV_per_atom_in_ranges_from_the_fermi_level": {"−1.5 to 0 eV": 0.54, "−0.3 to 0 eV": 0.55, "0 to 0.3 eV": 0.48, "0 to 1.5 eV": 0.38}, "shares_at_the_fermi_level_percent": {"Ge 4p": 34, "La 5d": 28, "Pd 4d": 16, "Pt 5d": 9, "Ge 4s": 4, "La 4f": 4, "the rest": 6}, "states_at_the_fermi_level_per_eV_per_atom_of_its_element": {"La 5d": 0.77, "La 4f": 0.097, "Pd 4d": 0.29, "Pt 5d": 0.51, "Ge 4s": 0.057, "Ge 4p": 0.47}}, "structure": {"cell": {"a": 4.4, "c": 10.056}, "sites": [["La", "2g", 0, 0.5, 0.2539], ["Pd", "1a", 0, 0, 0], ["Pd", "2g", 0, 0.5, 0.6246], ["Pt", "1b", 0.5, 0.5, 0], ["Ge", "1c", 0.5, 0.5, 0.5], ["Ge", "1d", 0, 0, 0.5], ["Ge", "2g", 0, 0.5, 0.8728]], "relaxed_in": "r²SCAN", "starting_structure": "a calculated one from the Alexandria database"}, "ground_state": {"method": "r²SCAN", "program": "our DFT code", "energy_above_hull_meV_per_atom": 27, "magnetic_order": "none"}, "notes_on_the_results": {"notes": ["Within 1.5 eV of the Fermi level the density of states, per eV and atom and averaged over about 0.1 eV, is highest (0.71) at −0.75 eV. Within 1.5 eV of the Fermi level it is lowest (0.28) at +1.45 eV."]}, "run_times": {"this_property": ["Our DFT code, r²SCAN single point with density of states (10 atoms, 256 k-points, 1,575-point k-mesh for the density of states): 46 s on 16 vCPUs (AMD EPYC)."]}}